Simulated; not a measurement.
{"formula": "Zn2Sn2As3P", "space_group": "C2", "property": "point defect", "of": {"defect": "Fe on Sn's site"}, "method": {"name": "HSE06 supercell at one k-point, with the atoms held where r²SCAN+rVV10 left them after a search in PBEsol, and corrected for its size", "program": "VASP 6.6.1, with our DFT code for the band gap and the permittivities, and pydefect 0.10.1 for the correction", "known_error": "Twelve levels of V to Ni in five semiconductors, none an oxide or halide, lay 0.2 eV too near the valence band on average and up to 0.75."}, "notes": ["Charges from +2 to −4 were calculated, in a supercell of 48 atoms whose images lie 10.8 Å apart. There, at one mean-value k-point, away from Γ, VASP relaxed 33 defect structures with PBEsol, and then, with r²SCAN+rVV10, the best at each charge that the defect held. A relaxation stops, often at its first step in the second functional, once it is predicted to gain under 4 meV more in the first or 8 meV in the second, and that gain is counted. One that runs out of steps may have up to 50 meV left. The size correction (after Kumagai and Oba) uses a static permittivity of 14.5 to 15.1 by axis.", "Only the nearest neighbours are listed, so longer bonds may be left out."], "caution": "Some of these results are doubtful; see the notes after them.", "values": {"host_band_gap_eV": 0.97, "stable_charges": [0, -1, -2], "transition_levels": [{"charges": "0/-1", "above_valence_band_eV": null, "below_conduction_band_eV": null}, {"charges": "-1/-2", "above_valence_band_eV": 0.85, "below_conduction_band_eV": 0.12}]}, "structure": {"cell": {"a": 12.968, "b": 5.792, "c": 5.775, "beta": 116.44}, "sites": [["Zn", "4c", 0.1206, 0, 0.8604], ["Sn", "4c", 0.1244, 0.4877, 0.3776], ["As", "2a", 0, 0.7662, 0], ["As", "4c", 0.2499, 0.7416, 0.7769], ["P", "2b", 0, 0.2252, 0.5]], "relaxed_in": "r²SCAN+rVV10", "starting_structure": "a calculated one from the Open Quantum Materials Database"}, "ground_state": {"method": "r²SCAN+rVV10", "program": "our DFT code", "energy_above_hull_meV_per_atom": 2, "magnetic_order": "none"}, "notes_on_the_results": {"notes": ["VASP then ran HSE06 on four of the defect's structures and on the perfect cell, with the atoms held. Those are the states that were stable in r²SCAN or might become so, and the hybrid hasn't tested any other charge. The valence-band top is the perfect cell's highest level, moved by r²SCAN's step from its k-point to the true top, and the gap of 1.0 eV is HSE06's by our DFT code. These values leave out spin–orbit coupling, which narrows the ground state's gap by 0.07 eV.", "A carrier is widely spread in the hybrid. In so small a cell its exchange with itself and the size correction then make its level too deep, so that isn't settled. In our tests such acceptors came out 0.15 to 0.35 eV deeper than measured.", "As the Fermi level rises through the gap, the defect's charge goes from 0 to −1, then −2. (0/−1) isn't settled, and came out 0.18 eV above the valence-band top and 0.79 eV below the conduction-band bottom. (−1/−2) lies 0.85 eV above the valence-band top and 0.12 eV below the conduction-band bottom. No positive state was found to be stable in the gap (though the crossing (+1/0) lies only 0.15 eV inside the valence band).", "Counting from the valence-band top, the study from r²SCAN+rVV10's energies, in the same gap, has (0/−1) at 0.15 eV.", "At a charge of −2, with four unpaired electrons and 94% of the atoms' spin on one Fe, it has 1 P at 2.29 Å and 3 As at 2.41 Å, where Sn had 1 P at 2.54 Å and 3 As at 2.61 Å. At a charge of −1, with five unpaired electrons and 85% of the atoms' spin on one Fe, it has 1 P at 2.32 Å and 3 As at 2.42 Å, where Sn had 1 P at 2.54 Å and 3 As at 2.61 Å. At a charge of 0, with four unpaired electrons and 90% of the atoms' spin on one Fe, it has 1 P at 2.29 Å and 3 As at 2.40 Å, where Sn had 1 P at 2.54 Å and 3 As at 2.61 Å.", "At a charge of −2, HSE06 leaves a force of 1.0 eV/Å, net of any in the perfect cell, on an atom, so that state might gain up to some tenths of an eV by relaxing. At a charge of 0 a carrier has a wide orbital, which in so small a cell gains up to 0.11 eV too much by exchange with itself, so it may be bound that much less.", "Where Fe has a partly filled d or f shell, its levels are less sure, since its structures and spins are r²SCAN's, and a hybrid too can misplace such a shell. That near the conduction-band bottom, and at so high a charge, (−1/−2) may not lie in the gap at all, given the error of the correction for the cell's size.", "The remaining notes are on the crystal's structure and ground state.", "At its size, the gap in r²SCAN+rVV10 is typically 20 to 40% too narrow, by our tests, and can be under half the real one."]}, "run_times": {"this_property": ["Our DFT code, r²SCAN single point, 2 runs (8 atoms): 11 s (48 k-points) and 22 s (200 k-points) on 4 vCPUs (AMD EPYC).", "Our DFT code, r²SCAN single point with band energies (8 atoms, 135 k-points, bands at 172 k-points): 15 s on 16 vCPUs (AMD EPYC).", "Our DFT code, r²SCAN single point with band energies, 2 runs (8 atoms): 12 s (5×5×5 k-mesh, bands at 4 k-points) and 19 s (135 k-points, bands at 5 k-points) on 4 vCPUs (AMD EPYC).", "Our DFT code, HSE06 single point with band energies (8 atoms, 75 k-points, bands at 3 k-points): 1.9 min on 16 vCPUs (AMD EPYC).", "Our DFT code, r²SCAN DFPT Γ-point phonons, permittivity and Born charges with their ground state (8 atoms, 200 k-points, further k-points of its own for the field's response): 3.7 min on 16 vCPUs (AMD EPYC).", "pydefect, finite-size charge corrections, 42 runs: 2 to 3 s each on 4 vCPUs, summing to 1.8 min.", "Its runs, timed or not, include those on the perfect crystal, and the semilocal search for the defect's structures."]}}